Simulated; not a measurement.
{"material": "amorphous Hf₇₄Si₂₆ oxynitride with 43% N", "nominal_atomic_percent": {"Hf": 27.97, "N": 26.75, "O": 35.46, "Si": 9.83}, "how_its_cells_were_made": "The learned potential PET-MAD-S 1.6 cooled 6 melts of about 100 atoms (starting temperature 4200 to 4500 K) at 93 to 99 K/ps, with its pressure corrected to DFT's, to 45% of their starting temperature, and then to 300 K in a few ps. VASP, in r²SCAN+rVV10 without spin, then relaxed each glass's atoms and volume at 0 K. Springs kept the hot anions from pairing. So fast a quench leaves more disorder than a real glass has, and the composition may really crystallise or unmix.", "cell": "Number 1 of 6. One cell's values scatter about the glass's.", "atoms_in_the_cell": {"Hf": 27, "N": 26, "O": 35, "Si": 10}, "structure": {"method": "A learned potential's quench, last relaxed in r²SCAN+rVV10 by our DFT code.", "cubic_cell_side_angstrom": 10.724, "positions_angstrom": {"Hf": [[10.08, 10.1, 1.53], [2.65, 1.73, 1.11], [0.57, 4.47, 5.58], [7.59, 5.94, 5.07], [0.96, 9.32, 5.89], [7.97, 3.57, 7.08], [2.97, 1.63, 5.38], [2.66, 6.7, 6.56], [7.01, 10.48, 10.03], [10.0, 6.24, 10.49], [4.74, 7.3, 3.63], [5.07, 4.91, 1.86], [9.9, 6.89, 7.03], [2.05, 5.02, 2.14], [10.12, 9.78, 9.17], [6.02, 1.35, 4.33], [4.16, 5.18, 9.42], [10.65, 2.33, 3.06], [7.88, 0.29, 6.74], [4.79, 1.81, 8.69], [10.61, 7.07, 3.39], [3.39, 8.62, 9.05], [4.65, 4.57, 5.04], [7.67, 7.4, 2.3], [7.06, 7.87, 8.0], [8.05, 4.07, 2.47], [10.07, 2.04, 10.57]], "N": [[10.5, 8.52, 0.02], [0.7, 6.49, 1.39], [0.62, 7.41, 5.31], [4.48, 0.16, 5.35], [8.83, 6.05, 3.36], [0.9, 5.76, 7.55], [9.23, 4.93, 6.21], [6.26, 4.93, 3.58], [0.55, 1.05, 1.13], [5.66, 1.18, 10.61], [8.34, 5.77, 0.72], [8.0, 7.45, 6.37], [9.26, 1.72, 7.12], [6.75, 2.06, 2.56], [3.53, 6.75, 8.36], [0.75, 2.4, 5.14], [6.24, 6.34, 9.67], [5.57, 7.02, 1.61], [1.11, 9.02, 2.31], [9.08, 8.81, 3.0], [1.74, 3.07, 2.29], [6.57, 3.91, 0.66], [3.66, 5.49, 3.29], [2.83, 8.8, 6.65], [8.91, 0.33, 10.67], [8.12, 9.61, 8.39]], "O": [[0.67, 3.21, 7.53], [2.81, 1.5, 9.71], [3.62, 2.3, 7.04], [9.16, 3.31, 3.92], [3.19, 0.22, 2.22], [9.56, 3.16, 1.41], [7.32, 8.61, 0.47], [10.67, 8.76, 7.54], [0.36, 1.01, 9.08], [9.03, 6.95, 8.86], [3.46, 8.7, 3.52], [9.68, 10.11, 5.54], [3.74, 10.63, 8.09], [1.77, 10.58, 4.4], [0.03, 4.36, 9.85], [5.51, 8.94, 7.18], [1.66, 9.76, 9.15], [6.51, 0.86, 8.19], [4.36, 2.87, 1.45], [6.93, 2.06, 5.91], [1.41, 0.7, 6.99], [4.51, 6.6, 5.54], [2.53, 4.12, 9.09], [8.0, 4.19, 9.02], [6.68, 7.67, 4.01], [3.47, 5.27, 0.58], [5.28, 3.69, 8.78], [6.42, 4.66, 6.25], [2.65, 4.72, 5.76], [7.4, 10.5, 4.68], [9.58, 0.55, 3.21], [0.72, 5.19, 3.72], [5.28, 8.84, 9.92], [4.36, 2.66, 4.36], [2.65, 8.09, 0.12]], "Si": [[0.16, 1.89, 6.69], [7.27, 5.01, 10.25], [2.4, 9.83, 3.08], [8.89, 10.08, 4.12], [1.07, 4.42, 8.56], [1.24, 8.05, 0.88], [5.99, 7.64, 0.09], [5.93, 2.32, 1.1], [4.24, 9.81, 6.6], [1.97, 0.55, 8.65]]}}, "density": {"method": "The volume that VASP's r²SCAN+rVV10 gave after the learned potential's quench.", "known_error": "It was 4% from the measured density (root mean square) in 45 oxide glasses and dense films.", "g_per_cm3": 8.11}, "thermal_conductivity": {"method": "Calculated by the harmonic theory of Allen and Feldman, in r²SCAN+rVV10 without spin, by our plane-wave PAW DFT code. That relaxed the cell's atoms again at its volume, to 0.003 eV/Å, and found its force constants by perturbation theory, at 500 eV and Γ. They were interpolated to 4×4×4 wavevectors, with the long-ranged forces of the Born charges. A mode's diffusivity sums its couplings to the others by the heat flux, and we gave that sum's delta function a Gaussian's standard deviation of 1.3 meV, which is four spacings of the lower half of the modes. The modes have Bose–Einstein statistics, and the structure is frozen at every temperature. Anharmonicity, the long free paths of sound waves, any electrons' heat and a film's interfaces are left out.", "known_error": "It usually reads low, and it failed its check on films. For about 55 bulk oxide glasses at room temperature, it gave a median 0.8 of the measured value, and 0.65 to 1.1 for eight in ten. About a quarter of those were measured as diffusivities, which we multiplied by our own heat capacities. For 19 oxide and nitride films the median was 0.8 too, but that range was 0.5 to 1.6, and it predicted the changes between one laboratory's films no better than assuming none. In–Zn and In–Ga–Zn oxides read 0.45 to 0.75, and no oxide of Hf or Zr could be checked. Other temperatures are nearly unchecked, and the cold values can be much lower still, as Si₃N₄'s was at 100 K.", "at_300_k_w_per_m_k": 0.667, "along_x_y_and_z_at_300_k_w_per_m_k": [0.682, 0.652, 0.667], "by_temperature_w_per_m_k": {"100 K": 0.325, "150 K": 0.442, "200 K": 0.537, "250 K": 0.611, "300 K": 0.667, "400 K": 0.742, "500 K": 0.786, "600 K": 0.813}}, "dielectric_response": {"method": "Perturbation theory in r²SCAN+rVV10 by our DFT code, on a shifted 2×2×2 mesh, with the ions' part from the harmonic modes at Γ. One soft mode can dominate that part in a cell.", "known_error": "These weren't themselves checked against measurements. In 356 oxide cells both constants were a median 2% above those of a method in VASP, whose static constant erred by about 25% against measured oxides. That one was 1.6 to 1.8 times too high for five of nine films with much La or Zr, and only 0.4 to 0.6 of the four highest measured constants, those of Nb₂O₅, SrTa₂O₆, LaLuO₃ and a bismuth borate.", "electronic_dielectric_constant": 4.95, "static_dielectric_constant": 16.4, "mean_born_charges_e": {"Hf": 4.74, "N": -2.98, "O": -2.46, "Si": 3.55}}, "run_times": ["r²SCAN+rVV10 relaxation, perturbation theory with a field and Allen–Feldman sums in our DFT code (98 atoms): 777 s on 16 vCPUs (AMD EPYC)."]}